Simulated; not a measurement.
{"formula": "Ti2NiIrCu2Al2", "space_group": "P-4m2", "property": "relaxed structure and formation energy", "method": {"name": "r²SCAN", "program": "dft", "known_error": "On alloys and other crystals with few anions or none in our tests, it missed measured formation enthalpies by 0.05 eV per atom and volumes by 1.5% on average. Its competing phases and elements may have used one too. Put on one zero, their energies agreed within 0.13 meV per atom in nine of ten, but about one magnetic run in fifty ended in another state."}, "notes": ["A learned potential took the relaxation's first steps, and DFT finished it. No distortion of lower symmetry was looked for, except any that an order of spins or orbitals brings, so the crystal may be unstable against one.", "The values with spin–orbit coupling rest on a further run, with no atom moved. All the others leave it out.", "The hull is built from a list of measured and predicted phases of these elements, in the same method. Most of those were relaxed by a learned potential and then loosely by DFT, which in a few left the potential's cell as it was.", "In our tests the cohesive energies of 22 transition metals missed by 0.4 eV per atom on average, and a compound carries its elements' errors in proportion.", "The states at the Fermi level are averaged over about 0.1 eV.", "A label such as Cu1 counts that element's sites, in the structure's order.", "The formation energy is relative to ω-Ti (lower in r²SCAN than its usual form), ferromagnetic fcc Ni, fcc Ir, fcc Cu and fcc Al.", "Our list of phases has no other structure of this formula, so none was compared."], "structure": {"cell": {"a": 4.228, "c": 6.009}, "sites": [["Ti", "2g", 0, 0.5, 0.2439], ["Ni", "1a", 0, 0, 0], ["Ir", "1c", 0.5, 0.5, 0.5], ["Cu", "1b", 0.5, 0.5, 0], ["Cu", "1d", 0, 0, 0.5], ["Al", "2g", 0, 0.5, 0.7566]], "relaxed_in": "r²SCAN", "before_relaxation": {"source": "a calculated one from the Open Quantum Materials Database", "space_group": "P-4m2", "cell": {"a": 4.247, "c": 6.013}, "sites": [["Ti", "2g", 0, 0.5, 0.2435], ["Ni", "1a", 0, 0, 0], ["Ir", "1c", 0.5, 0.5, 0.5], ["Cu", "1b", 0.5, 0.5, 0], ["Cu", "1d", 0, 0, 0.5], ["Al", "2g", 0, 0.5, 0.7566]]}}, "values": {"formation_energy_eV_per_atom": -0.602, "energy_above_hull_meV_per_atom": 17, "cohesive_energy_eV_per_atom": 5.12, "band_gap_eV": 0.0, "states_at_fermi_level_per_eV_per_atom": 0.64, "unenhanced_sommerfeld_coefficient_mJ_per_K2_per_mol_of_atoms": 1.5, "density_g_per_cm3": 8.16, "volume_Å3_per_atom": 13.43, "magnetic_order": "none", "formation_energy_with_spin_orbit_eV_per_atom": -0.6, "band_gap_with_spin_orbit_eV": 0.0, "states_at_fermi_level_with_spin_orbit_per_eV_per_atom": 0.62, "dimensions_of_bonding": 3, "is_polar": false, "nearest_neighbours_Å": {"Cu–Al": 2.57, "Ni–Al": 2.57, "Ti–Cu": 2.57, "Ti–Ni": 2.57, "Ti–Ir": 2.61}, "neighbours": {"Ti": "2 Ni at 2.57 Å, 4 Cu (2 at 2.57 and 2 at 2.61 Å), 2 Ir at 2.61 Å and 6 Al (1 at 2.93, 4 at 2.99 and 1 at 3.08 Å)", "Ni": "4 Al at 2.57 Å, 4 Ti at 2.57 Å and 6 Cu (4 at 2.99 and 2 at 3.00 Å)", "Ir": "4 Ti at 2.61 Å, 4 Al at 2.62 Å and 6 Cu (4 at 2.99 and 2 at 3.00 Å)", "Cu1": "4 Al at 2.57 Å, 4 Ti at 2.57 Å, 4 Ni at 2.99 Å and 2 Ir at 3.00 Å", "Cu2": "4 Ti at 2.61 Å, 4 Al at 2.62 Å, 4 Ir at 2.99 Å and 2 Ni at 3.00 Å", "Al": "2 Ni at 2.57 Å, 4 Cu (2 at 2.57 and 2 at 2.62 Å), 2 Ir at 2.62 Å and 6 Ti (1 at 2.93, 4 at 2.99 and 1 at 3.08 Å)"}, "lowest_mixture_of_other_formulas": [{"formula": "Ti13Ir8Al9", "space_group": "R3m", "share_of_atoms": 0.469, "formation_energy_eV_per_atom": -0.921, "structure_is_by_analogy": true}, {"formula": "Cu", "share_of_atoms": 0.219}, {"formula": "NiAl", "space_group": "Pm-3m", "share_of_atoms": 0.125, "formation_energy_eV_per_atom": -0.676, "structure_is_from": "the Materials Project"}, {"formula": "TiNiCuAl", "space_group": "F-43m", "share_of_atoms": 0.125, "formation_energy_eV_per_atom": -0.502, "structure_is_from": "Alexandria"}, {"formula": "Ni2TiAl", "space_group": "Fm-3m", "share_of_atoms": 0.062, "formation_energy_eV_per_atom": -0.636, "structure_is_from": "the Materials Project"}], "energy_above_that_mixture_meV_per_atom": 17}, "notes_on_the_results": {"notes": ["No lower state came from starting with parallel or opposed spins."]}, "run_times": {"relaxation_and_ground_state": ["The learned potential PET-OMat, first guess at the structure, which DFT may not use (8 atoms): 11 s on 4 vCPUs (AMD EPYC).", "r²SCAN single point, 10 runs: from 6 s (8 atoms, 288 k-points, light settings) to 43 s (16 atoms, 144 k-points, spin-polarised, light settings) on 4 vCPUs (AMD EPYC), summing to 3.6 min.", "r²SCAN single point, 2 runs (16 atoms, spin-polarised, light settings): 16 s (147 k-points) and 18 s (144 k-points) on 16 vCPUs (AMD EPYC).", "r²SCAN relaxation (8 atoms, 384 k-points, 5 steps): 18 s on 4 vCPUs (AMD EPYC).", "r²SCAN relaxation (8 atoms, 810 k-points, 4 steps): 14 s on 16 vCPUs (AMD EPYC).", "r²SCAN single point with band energies (8 atoms, 392 k-points, bands at 207 k-points): 23 s on 4 vCPUs (AMD EPYC).", "r²SCAN single point with density of states (8 atoms, 245 k-points, 1,960-point k-mesh for the density of states): 12 s on 4 vCPUs (AMD EPYC).", "r²SCAN+SOC single point with density of states (8 atoms, 245 k-points, 1,960-point k-mesh for the density of states): 27 s on 16 vCPUs (AMD EPYC).", "Together these used 39 vCPU-minutes."]}}